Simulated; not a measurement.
{"material": "AlN, as a (0001) film at -2% biaxial strain", "series": ["AlN, in a cell of 48 formula units, as a film: the strain changes", "Wurtzites, in a cell of 48 formula units, as a film at -2% strain: the host changes"], "method": "Plane-wave PAW DFT in our DFT code, with static nuclei, in a neutral periodic cell of 48 formula units, Al48N48. Structures were searched with the learned potential PET-MAD, which also proposed the steps, and relaxed on r²SCAN+rVV10's forces at the k-point (¼, ¼, ¼). Values in r²SCAN, PBEsol and LDA are each relaxed again in that functional, on its own lattice, and HSE06's are single points on the r²SCAN+rVV10 structures. Energies, gaps and charges are taken on four k-points that include Γ, after a search for lower electronic states, which also tries spin in the main method, and in the others if the gap is narrow. A gap is between the last filled and the first empty level there, a defect's included. The smooth cutoff is centred at 570 eV, or 510 eV in HSE06. The film is a bulk cell with no surfaces, whose plane is held at this strain from the same composition's stress-free wurtzite phase (positive is tensile). Its height is free. The RPA (with screening to 400 eV) and G₀W₀ are single points on r²SCAN's orbitals, with the r²SCAN+rVV10 structures folded back to their small cells (8×8×5 k-points for 4 atoms). Coordinations are Hoppe's effective ones, with their weighted bond lengths. The layered structure is the wurtzite's own cell, relaxed with each column's mean buckling held at zero, so it needn't be a minimum. Two cells' levels are lined up by the mean electrostatic potential at their N atoms. There is no vibrational, surface or interface energy.", "known_errors": ["The checks against measurements give mean differences, for r²SCAN+rVV10 unless another method is named. Our marks were set beforehand. A value's is in brackets, and changes between compositions or stresses have to be within 50% of their size, with 80% going the right way.", "The lattice constant a, against AlScN and GaScN films: 0.8% off on 13 values (mark 1%); the changes are 31% off; 9 of 9 go the right way. This met our marks.", "The ratio c/a, against AlScN, AlBN, GaScN and ZnMgO films: 0.9% off on 20 values (mark 1.5%); the changes are 33% off; 12 of 12 go the right way. This met our marks.", "The HSE06 gap, against AlScN, AlBN, AlYN and ZnMgO films: 12% off on 13 values (mark 10%); the changes are 39% off; 7 of 8 go the right way. This missed our marks.", "The dopant's share past which rock salt is lower than wurtzite, against where it first appears in films: 33% off on 4 values (mark 25%). This missed our marks. It's 49% against 35 to 40% in AlScN, 37% against 58% in ZnMgO, and 19% against 30% in AlCrN.", "Other dopants weren't checked, nor the effects of vacancies or strain.", "VASP's r²SCAN+rVV10 differs by 1% on 7 energies (of 339 meV per formula unit on average).", "In undoped crystals, on 33 energies (of 350 meV per formula unit on average), the differences from the RPA are 3% for r²SCAN+rVV10, 5% for r²SCAN, 9% for PBEsol, 6% for LDA and 4% for HSE06.", "A doped cell's stress-free phases are searched twice, the second time harder. So a lower form may remain.", "Another quasi-random arrangement of the dopants changed 36 energies between phases by 5% on average, and 27 meV per formula unit at most."], "energy_over_the_wurtzite_phase_meV_per_formula_unit": {"layered hexagonal (held flat)": {"r²SCAN+rVV10": 609.6, "r²SCAN": 611.4, "PBEsol": 567.5, "LDA": 583.8, "HSE06": 603.5, "RPA@r²SCAN": 605.1, "methods_agree_on_the_sign": "yes"}}, "lowest_of_these": {"r²SCAN+rVV10": "wurtzite", "r²SCAN": "wurtzite", "PBEsol": "wurtzite", "LDA": "wurtzite", "HSE06": "wurtzite", "RPA@r²SCAN": "wurtzite"}, "changes": {"from": "AlN, as a (0001) film at 0% biaxial strain", "the layered hexagonal (held flat) phase's energy over the wurtzite phase's, in meV per formula unit": {"r²SCAN+rVV10": 174.7, "r²SCAN": 171.1, "PBEsol": 170.5, "LDA": 178.5, "HSE06": 172.4, "RPA@r²SCAN": 169.3, "methods_agree_on_the_sign": "yes"}, "the wurtzite phase's gap, in eV": {"r²SCAN+rVV10": 0.38, "r²SCAN": 0.37, "PBEsol": 0.34, "LDA": 0.35, "HSE06": 0.39, "G₀W₀@r²SCAN": 0.41, "methods_agree_on_the_sign": "yes"}, "the wurtzite phase's last filled and first empty levels, in eV": {"HSE06": [-0.23, 0.16]}}, "phases": {"wurtzite": {"search": "PET-MAD relaxed 1 start, of which 1 kept this phase, and r²SCAN+rVV10 refined 1.", "r²SCAN+rVV10": {"a_A": 3.042, "c_A": 5.025, "c_over_a": 1.652, "mean_u": 0.3763, "least_and_most_buckling_of_a_column_A": [0.62, 0.62], "volume_per_cation_site_A3": 20.13, "by_element": {"Al": {"coordination": 4.0, "bond_A": 1.869, "bader_charge_e": 2.5}, "N": {"coordination": 4.0, "bond_A": 1.869, "bader_charge_e": -2.5}}, "mean_stress_in_the_plane_GPa": -10.7}, "r²SCAN": {"a_A": 3.045, "c_A": 5.032}, "PBEsol": {"a_A": 3.051, "c_A": 5.04}, "LDA": {"a_A": 3.027, "c_A": 5.001}, "gap_eV": {"r²SCAN+rVV10": 5.27, "r²SCAN": 5.27, "PBEsol": 4.45, "LDA": 4.77, "HSE06": 6.02, "G₀W₀@r²SCAN": 6.83}}, "layered hexagonal (held flat)": {"r²SCAN+rVV10": {"a_A": 3.042, "c_A": 4.504, "c_over_a": 1.481, "mean_u": 0.5, "least_and_most_buckling_of_a_column_A": [0.0, 0.0], "volume_per_cation_site_A3": 18.04, "by_element": {"Al": {"coordination": 3.2, "bond_A": 1.768, "bader_charge_e": 2.53}, "N": {"coordination": 3.2, "bond_A": 1.768, "bader_charge_e": -2.53}}, "mean_stress_in_the_plane_GPa": -52.8}, "r²SCAN": {"a_A": 3.045, "c_A": 4.525}, "PBEsol": {"a_A": 3.051, "c_A": 4.505}, "LDA": {"a_A": 3.027, "c_A": 4.448}, "gap_eV": {"r²SCAN+rVV10": 4.44, "r²SCAN": 4.42, "PBEsol": 3.71, "LDA": 4.06, "HSE06": 5.12}, "last_filled_and_first_empty_levels'_shifts_from_the_wurtzite_phase_eV": {"HSE06": [1.71, 0.81]}}}, "r²SCAN+rVV10_structure_of_the_wurtzite_phase": {"cell_A": [[9.125, 0.0, 0.0], [0.0, 10.537, 0.0], [0.0, 0.0, 10.05]], "fractional_positions": {"Al": "0.0000 0.0000 0.0000; 0.1667 0.2500 0.0000; 0.0000 0.1667 0.2500; 0.1667 0.4167 0.2500; 0.0000 0.0000 0.5000; 0.1667 0.2500 0.5000; 0.0000 0.1667 0.7500; 0.1667 0.4167 0.7500; 0.0000 0.5000 0.0000; 0.1667 0.7500 0.0000; 0.0000 0.6667 0.2500; 0.1667 0.9167 0.2500; 0.0000 0.5000 0.5000; 0.1667 0.7500 0.5000; 0.0000 0.6667 0.7500; 0.1667 0.9167 0.7500; 0.3333 0.0000 0.0000; 0.5000 0.2500 0.0000; 0.3333 0.1667 0.2500; 0.5000 0.4167 0.2500; 0.3333 0.0000 0.5000; 0.5000 0.2500 0.5000; 0.3333 0.1667 0.7500; 0.5000 0.4167 0.7500; 0.3333 0.5000 0.0000; 0.5000 0.7500 0.0000; 0.3333 0.6667 0.2500; 0.5000 0.9167 0.2500; 0.3333 0.5000 0.5000; 0.5000 0.7500 0.5000; 0.3333 0.6667 0.7500; 0.5000 0.9167 0.7500; 0.6667 0.0000 0.0000; 0.8333 0.2500 0.0000; 0.6667 0.1667 0.2500; 0.8333 0.4167 0.2500; 0.6667 0.0000 0.5000; 0.8333 0.2500 0.5000; 0.6667 0.1667 0.7500; 0.8333 0.4167 0.7500; 0.6667 0.5000 0.0000; 0.8333 0.7500 0.0000; 0.6667 0.6667 0.2500; 0.8333 0.9167 0.2500; 0.6667 0.5000 0.5000; 0.8333 0.7500 0.5000; 0.6667 0.6667 0.7500; 0.8333 0.9167 0.7500", "N": "0.0000 0.0000 0.1881; 0.1667 0.2500 0.1881; 0.0000 0.1667 0.4381; 0.1667 0.4167 0.4381; 0.0000 0.0000 0.6881; 0.1667 0.2500 0.6881; 0.0000 0.1667 0.9381; 0.1667 0.4167 0.9381; 0.0000 0.5000 0.1881; 0.1667 0.7500 0.1881; 0.0000 0.6667 0.4381; 0.1667 0.9167 0.4381; 0.0000 0.5000 0.6881; 0.1667 0.7500 0.6881; 0.0000 0.6667 0.9381; 0.1667 0.9167 0.9381; 0.3333 0.0000 0.1881; 0.5000 0.2500 0.1881; 0.3333 0.1667 0.4381; 0.5000 0.4167 0.4381; 0.3333 0.0000 0.6881; 0.5000 0.2500 0.6881; 0.3333 0.1667 0.9381; 0.5000 0.4167 0.9381; 0.3333 0.5000 0.1881; 0.5000 0.7500 0.1881; 0.3333 0.6667 0.4381; 0.5000 0.9167 0.4381; 0.3333 0.5000 0.6881; 0.5000 0.7500 0.6881; 0.3333 0.6666 0.9381; 0.5000 0.9167 0.9381; 0.6667 0.0000 0.1881; 0.8333 0.2500 0.1881; 0.6667 0.1667 0.4381; 0.8333 0.4167 0.4381; 0.6667 0.0000 0.6881; 0.8333 0.2500 0.6881; 0.6667 0.1667 0.9381; 0.8333 0.4167 0.9381; 0.6667 0.5000 0.1881; 0.8333 0.7500 0.1881; 0.6667 0.6667 0.4381; 0.8333 0.9167 0.4381; 0.6667 0.5000 0.6881; 0.8333 0.7500 0.6881; 0.6667 0.6667 0.9381; 0.8333 0.9167 0.9381"}}, "run_times": ["one phase's search with PET-MAD, and its r²SCAN+rVV10 relaxations in our DFT code (96 atoms): 56 s on 4 vCPUs (AMD EPYC).", "one phase's r²SCAN+rVV10 relaxations in our DFT code as a clamped film, with starts and steps from PET-MAD (96 atoms): 46 s on 4 vCPUs (AMD EPYC).", "one route's r²SCAN+rVV10 relaxations and elastic bands in our DFT code, with starts and steps from PET-MAD (96 atoms): 448 s on 4 vCPUs (AMD EPYC).", "r²SCAN+rVV10 single points in our DFT code, with a search for lower electronic states and Bader charges (96 atoms): 163 s on 8 vCPUs (AMD EPYC).", "the phases, bands and saddle relaxed again in r²SCAN, in our DFT code, with steps from PET-MAD (96 atoms): 356 s on 4 vCPUs (AMD EPYC).", "r²SCAN single points in our DFT code, with a search for lower electronic states (96 atoms): 33 s on 8 vCPUs (AMD EPYC).", "the phases, bands and saddle relaxed again in PBEsol, in our DFT code, with steps from PET-MAD (96 atoms): 247 s on 4 vCPUs (AMD EPYC).", "PBEsol single points in our DFT code, with a search for lower electronic states (96 atoms): 29 s on 8 vCPUs (AMD EPYC).", "the phases, bands and saddle relaxed again in LDA, in our DFT code, with steps from PET-MAD (96 atoms): 298 s on 4 vCPUs (AMD EPYC).", "LDA single points in our DFT code, with a search for lower electronic states (96 atoms): 23 s on 8 vCPUs (AMD EPYC).", "HSE06 single points in our DFT code, with a search for lower electronic states (96 atoms): 25 s on one H200.", "single point with r²SCAN, then the RPA, in our DFT code, 3 runs (4 atoms): 10 to 21 s each on one H200.", "single point with r²SCAN, then GW, in our DFT code (4 atoms): 15 s on one H200."]}